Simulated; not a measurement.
{"formula": "Sr2IrIn8", "space_group": "P4/mmm", "property": "surface energy and work function", "of": {"face": "(1 0 1)", "termination": "half a plane of In, with In at 0.52 Å and Sr at 0.87 Å beneath it as cut"}, "method": {"name": "r²SCAN on a slab", "program": "dft", "known_error": "In our r²SCAN tests, work functions were 0.2 eV too low on average and up to 0.7 (37 faces of 16 crystals), and five elements' mean surface energies within 21% of measurement; compounds' are untested."}, "notes": ["The surface stress is rough: in our test on one face of a metal, it went from 0.8 to 1.9 N/m with the mesh and the thickness.", "The cut leaves half of one plane on each side, and a face that ends in a whole plane can have very different values.", "The cut breaks 17.3 In–In (2.93 to 3.44 Å), 15.7 Sr–In (3.33 to 3.41 Å) and 3.1 Ir–In (2.79 Å) bonds per nm², for the two new faces together.", "The slab is bare and stoichiometric. A learned potential (PET-OMat) chose its cut and starting positions, from which r²SCAN relaxed it, with its middle held. A reconstruction may have been missed, and no other thickness was tried.", "The values leave out spin–orbit coupling."], "caution": "Some of these results are doubtful; see the notes after them.", "values": {"surface_energy_J_per_m2": 0.68, "work_function_eV": 3.14, "tensile_surface_stress_averaged_over_directions_N_per_m": 0.6, "outer_atoms_move_out_from_slab_middle_A": {"In": -1.59}}, "structure": {"cell": {"a": 4.753, "c": 12.507}, "sites": [["Sr", "2g", 0, 0, 0.3043], ["Ir", "1a", 0, 0, 0], ["In", "2e", 0, 0.5, 0.5], ["In", "2h", 0.5, 0.5, 0.3006], ["In", "4i", 0, 0.5, 0.1173]], "relaxed_in": "r²SCAN", "starting_structure": "a calculated one from the Alexandria database", "slab": {"atoms": 66, "thickness_A": 13.3, "surface_cell": {"a": 9.51, "b": 13.38, "gamma": 90.0}}}, "ground_state": {"method": "r²SCAN", "program": "dft", "energy_above_hull_meV_per_atom": 57, "magnetic_order": "none"}, "notes_on_the_results": {"notes": ["Relaxing forms new In–In bonds of 3.00 Å in place of severed ones.", "It moves In atoms by up to 1.8 Å, so the values are of a face that has rearranged, and may no longer end as it was cut.", "Another cut of this face gives 0.74 J/m², as the mean of its two sides."]}, "run_times": {"this_property": ["The learned potential PET-OMat, first guess at the structure, which DFT may not use (11 atoms): 8 s on 4 vCPUs (AMD EPYC).", "The learned potential PET-OMat, screening and relaxations of candidate slabs, 3 runs (at most 112 atoms): from 25 s (1 face) to 5.9 min (13 faces) on 16 vCPUs (AMD EPYC), summing to 7.5 min.", "r²SCAN relaxation in a fixed cell, 4 runs (cell with vacuum): from 18 s (11 atoms, 64 k-points, 4 steps) to 2.0 min (33 atoms, 24 k-points, 8 steps) on 16 vCPUs, summing to 4.4 min.", "r²SCAN single point (11 atoms, 144 k-points, cell with vacuum): 60 s on 4 vCPUs (Intel Xeon).", "r²SCAN single point, 7 runs: from 11 s (11 atoms, 840 k-points) to 3.1 min (66 atoms, 30 k-points, cell with vacuum) on 16 vCPUs, summing to 9.3 min.", "Together these used 5.7 vCPU-hours.", "These runs were for 4 cuts of its faces together."]}}